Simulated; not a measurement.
{"formula": "V3O5", "space_group": "P2/c", "property": "magnetic ground state among collinear orders", "method": {"name": "r²SCAN+U (U = 1 eV on V)", "program": "dft", "known_error": "On oxides and halides with a U in our tests, it told rightly whether a magnet has a net moment or is an antiferromagnet in 158 of 184, missed measured ordered moments by 0.3 μB on average, and gave an order to 10 of 11 that really have none."}, "notes": ["The moments are spins alone, and a site's is that within a sphere whose radius is about 0.4 of its atom's shortest bond.", "A label such as V1 counts that element's sites, in the structure's order.", "In our tests on oxides, the gap in r²SCAN with a U missed measured ones by 0.5 eV on average, and was about as often too wide as too narrow."], "caution": "Some of these results are doubtful; see the notes after them.", "values": {"magnetic_order": "ferromagnetic", "kind_of_order_is_decided_in_this_method": true, "net_moment_μB_per_formula_unit": 5.0, "magnetisation_T": 0.71, "site_moments_μB": {"V1": 1.53, "V2": 1.52, "V3": 1.46, "V4": 0.91, "O3": -0.03, "O4": -0.09, "O5": -0.04}, "list_of_orders": [{"order": "parallel spins", "energy_meV_per_magnetic_atom": 0}, {"order": "spins opposed in none of the V3–V3 pairs at 2.78 Å, all of the V1–V3 pairs at 2.99 Å, none of the V2–V4 pairs at 3.01 Å, none of the V3–V4 pairs at 3.40 Å, all of the V1–V4 pairs at 3.46 Å and none of the V2–V4 pairs at 3.71 Å", "energy_meV_per_magnetic_atom": 11.3}, {"order": "spins opposed in none of the V3–V3 pairs at 2.78 Å, none of the V1–V3 pairs at 2.99 Å, all of the V2–V4 pairs at 3.01 Å, none of the V3–V4 pairs at 3.40 Å, none of the V1–V4 pairs at 3.46 Å and all of the V2–V4 pairs at 3.71 Å", "energy_meV_per_magnetic_atom": 13.0}, {"order": "spins opposed in all of the V3–V3 pairs at 2.78 Å, half of the V1–V3 pairs at 2.99 Å, none of the V2–V4 pairs at 3.01 Å, half of the V3–V4 pairs at 3.40 Å, none of the V1–V4 pairs at 3.46 Å and none of the V2–V4 pairs at 3.71 Å", "energy_meV_per_magnetic_atom": 13.6}]}, "structure": {"cell": {"a": 9.862, "b": 5.083, "c": 6.96, "beta": 109.14}, "sites": [["V", "2a", 0, 0, 0], ["V", "2b", 0.5, 0.5, 0], ["V", "4g", 0.1301, 0.495, 0.4082], ["V", "4g", 0.3662, 0.0032, 0.0916], ["O", "2e", 0, 0.1853, 0.25], ["O", "2f", 0.5, 0.2951, 0.25], ["O", "4g", 0.0781, 0.3413, 0.6357], ["O", "4g", 0.1992, 0.15, 0.0345], ["O", "4g", 0.3142, 0.3404, 0.4777], ["O", "4g", 0.4181, 0.1509, 0.863]], "relaxed_in": "r²SCAN+U (U = 1 eV on V)", "starting_structure": "a measured one from the Crystallography Open Database"}, "measured": ["The measured magnetic order is antiferromagnetic, at low temperature (quoted by Hu et al., Chemical Reviews, 2023).", "The measured ordered moment of its V atoms is 1.28 μB, the largest among four V sites, at 1.5 K, by neutron diffraction, on a powder (Aguilar-Maldonado et al., Chemistry of Materials, 2022).", "A real order can be non-collinear, or repeat over a longer distance than any of the few arrangements that are calculated.", "An ordered moment that is measured by neutrons includes the orbital part, and in an antiferromagnet is lowered by zero-point fluctuations of the spins, while a calculated one is the spin within a sphere."], "ground_state": {"method": "r²SCAN+U", "program": "dft", "energy_above_hull_meV_per_atom": 0}, "notes_on_the_results": {"notes": ["By their coarse meshes of k-points, the list's energies can be several meV off.", "This is the lowest state found from 36 collinear starts. The list's distances and energies, per V, are from rougher runs with fewer k-points, on the structure relaxed from parallel spins. With the two compared states relaxed and with the full k-points, the best other state lies 9.0 meV per V higher. The list leaves out further states, from +13.0 up.", "The electrons with a U may settle in several states, and this is the lowest that a search found in this cell."]}}